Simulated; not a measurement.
{"formula": "AgNiFeF6", "space_group": "P-31c", "property": "electric field gradients and quadrupole couplings", "method": {"name": "r²SCAN+U (U = 2.4 eV on Ni and 2.5 eV on Fe)", "program": "our DFT code", "known_error": "In our tests on 74 crystals, none a known magnet or with a U, 83 quadrupole couplings lay typically 10% from the measured ones, but small ones can be far off, and in four salts with nearly degenerate d orbitals Fe's Mössbauer splittings were mostly 1.6 to 3 times too large."}, "notes": ["The gradients are for atoms at rest. Vzz is the tensor's principal value of largest size. A coupling is the size of eQVzz/h, for the isotope's tabulated quadrupole moment Q (Stone, IAEA, INDC(NDS)-0833, 2021).", "The gradient at Ni is less sure than the known error says. In our repeats of gradients over 0.3 × 10²¹ V/m² that passed our other checks, our DFT code's and VASP's sizes differed by over a quarter at 17 of 48 sites of Ni and 12 of 44 of Ir, against 4% of all others.", "The gradients are those of the magnetic state, whose order, uneven filling of the orbitals or slight distortion can give a site a gradient or an asymmetry that the structure's symmetry forbids. Where it makes a site's atoms differ, the largest is given. An NQR line leaves out the hyperfine field of that order, which would split it.", "The remaining notes are on the crystal's structure and ground state.", "In our tests on five chlorides and bromides, the gap in r²SCAN with a U was up to 1.5 eV too narrow. We have tested no fluoride, whose gap may be several eV too narrow.", "r²SCAN+U can choose the wrong magnetic order, or give one to a crystal that really has none."], "caution": "The crystal's structure or ground state is in some doubt; see the notes after the results.", "values": {"sites": {"Ag": {"Vzz_1e21_V_per_m2": -1.02, "asymmetry": 0.0}, "Ni": {"Vzz_1e21_V_per_m2": 0.55, "asymmetry": 0.0, "Vzz_axis": "along c", "isotope": "61Ni", "quadrupole_coupling_size_MHz": 2.14, "highest_NQR_line_MHz": 1.07}, "Fe": {"Vzz_1e21_V_per_m2": 1.92, "asymmetry": 0.0}, "F": {"Vzz_1e21_V_per_m2": -7.0, "asymmetry": 0.42}}}, "structure": {"cell": {"a": 5.275, "c": 10.195}, "sites": [["Ag", "2b", 0, 0, 0], ["Ni", "2c", "1/3", "2/3", 0.25], ["Fe", "2d", "2/3", "1/3", 0.25], ["F", "12i", 0.0086, 0.3745, 0.6457]], "relaxed_in": "r²SCAN+U (U = 2.4 eV on Ni and 2.5 eV on Fe)", "starting_structure": "a calculated one from the Alexandria database"}, "ground_state": {"method": "r²SCAN+U", "program": "our DFT code", "energy_above_hull_meV_per_atom": 34, "magnetic_order": "antiferromagnetic", "kind_of_order_is_decided_in_this_method": false}, "notes_on_the_results": {"notes": ["By Löwdin's projections, Ni's d orbitals hold 8.19 electrons, and dxy + dx²−y² − (dxz + dyz)/2 − dz² is −0.03, with z along the axis of Vzz. These counts move charge from anions to cations, so they compare only between sites with like neighbours, and to about 0.03 electron. A positive imbalance makes Vzz more positive, but uneven p orbitals, which aren't counted, often outweigh it.", "The remaining notes are on the crystal's structure and ground state.", "The magnetic order is undecided, since the lowest states are too close to rank with confidence."]}, "run_times": {"this_property": ["Our DFT code, r²SCAN+U single point with electric field gradients (18 atoms, 196 k-points, spin-polarised): 26 s on 16 vCPUs (AMD EPYC).", "Our DFT code, r²SCAN+U single point (18 atoms, 196 k-points, spin-polarised): 33 s on 16 vCPUs (AMD EPYC).", "Together these used 16 vCPU-minutes."]}}